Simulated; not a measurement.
{"formula": "SrPd4BiAs2", "space_group": "P4/mmm", "property": "orbital make-up of the electronic states", "method": {"name": "r²SCAN, with Löwdin's projections of the states", "program": "our DFT code", "known_error": "In our tests on 61 crystals, our DFT code and VASP agreed within 0.05 eV on a centre and 1 point on a share nine times in ten, but another choice of orbitals often changes a share by 10 to 60% of itself, and typically moves a centre by 0.1 eV, or by 0.3 for an early metal's d and 0.7 for a metal's p."}, "notes": ["Our DFT code projects the states on free atoms' orbitals, made orthogonal by Löwdin's method, and our own script averages over energy, so counts and shares are approximate.", "A shell's centre is the mean energy of the middle 80% of its filled states, over all its element's atoms, and its marks are the means around their 10% and 90% points. Its count includes its share of the bonds, so a formally empty shell has one too.", "Energies are from the Fermi level, and states are counted down to −12 eV, or −17 for Bi 6s, Bi 6p, As 4s and As 4p. A shell may have gaps between its marks, so its centre is a mean and needn't be a level. Weight in a distant band can pull a mark far out, and the centre too.", "Densities of states are of both spins, and are converged to about 5%, except beside narrow peaks and in dips. Those at the Fermi level are averaged over about 0.1 eV, so beside a steep edge they take in its tail.", "The rest of the states lies in shells that aren't named, such as most elements' outer s, or in no orbital, as between the atoms. Most metals' empty p shells aren't projected on, so their neighbours' counts and shares take in part of that weight.", "The empty d shell of Sr is projected on for the shares, and not for the counts.", "The d shell of Sr is wide enough to take in part of the neighbours' states, so its weight at the Fermi level can be too high.", "These states are calculated without spin–orbit coupling, which would split Bi 6p."], "structure": {"cell": {"a": 4.474, "c": 8.172}, "sites": [["Sr", "1a", 0, 0, 0], ["Pd", "4i", 0, 0.5, 0.298], ["Bi", "1b", 0, 0, 0.5], ["As", "2h", 0.5, 0.5, 0.1563]], "relaxed_in": "r²SCAN", "starting_structure": "a calculated one from the Alexandria database"}, "values": {"filled_shells": {"Pd 4d": {"electrons_per_atom": 9.4, "centre_eV": -3.08, "lower_mark_eV": -4.8, "upper_mark_eV": -1.5}, "Bi 6s": {"electrons_per_atom": 1.7, "centre_eV": -11.52, "lower_mark_eV": -12.1, "upper_mark_eV": -4.7}, "Bi 6p": {"electrons_per_atom": 3.3, "centre_eV": -3.76, "lower_mark_eV": -5.5, "upper_mark_eV": -0.5}, "As 4s": {"electrons_per_atom": 1.7, "centre_eV": -11.65, "lower_mark_eV": -12.9, "upper_mark_eV": -6.1}, "As 4p": {"electrons_per_atom": 3.8, "centre_eV": -3.86, "lower_mark_eV": -5.8, "upper_mark_eV": -0.6}}, "states_at_the_fermi_level_per_eV_per_atom": 0.43, "mean_states_per_eV_per_atom_in_ranges_from_the_fermi_level": {"−1.5 to 0 eV": 0.58, "−0.3 to 0 eV": 0.52, "0 to 0.3 eV": 0.42, "0 to 1.5 eV": 0.34}, "shares_at_the_fermi_level_percent": {"Pd 4d": 39, "As 4p": 21, "Bi 6p": 18, "Sr 4d": 8, "As 4s": 4, "Bi 6s": 1, "the rest": 9}, "states_at_the_fermi_level_per_eV_per_atom_of_its_element": {"Sr 4d": 0.27, "Pd 4d": 0.33, "Bi 6s": 0.048, "Bi 6p": 0.61, "As 4s": 0.064, "As 4p": 0.36}}, "ground_state": {"method": "r²SCAN", "program": "our DFT code", "energy_above_hull_meV_per_atom": 90, "magnetic_order": "none"}, "notes_on_the_results": {"notes": ["Within 1.5 eV of the Fermi level the density of states, per eV and atom and averaged over about 0.1 eV, is highest (0.72) at −0.70 eV. Within 1.5 eV of the Fermi level it is lowest (0.25) at the upper end of that range."]}, "run_times": {"this_property": ["Our DFT code, r²SCAN single point with density of states, 2 runs (8 atoms, 320 k-points, 1,800-point k-mesh for the density of states): 11 to 12 s each on 16 vCPUs (AMD EPYC).", "Of these, the runs added for the analysis of the shells (methods run: r²SCAN) used 3.2 vCPU-minutes.", "Of these, the runs added for the analysis of the Fermi level (methods run: r²SCAN) used 2.9 vCPU-minutes.", "A calculation may also rest on runs that weren't added for it."]}}